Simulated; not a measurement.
{"formula": "K2CoSiO4", "space_group": "Pca2_1", "property": "effective masses", "method": {"name": "r²SCAN+U without spin–orbit coupling or phonons, as the bare bands' conductivity masses, averaged over each edge's carriers at 300 K", "program": "The DFT code and BoltzTraP2 26.3.1"}, "notes": ["A carrier's mass is the harmonic mean over directions.", "The distance to the next band is the least at one k-point, among the states within 0.1 eV of the edge.", "The moments are held in their order, which a real crystal may have lost at 300 K. Another order, even of nearly the same energy, can halve or double a heavy mass.", "Values are capped at 50 mₑ. A heavier mass is only rough, and the interpolation's noise can make it far too light.", "These masses can depend strongly on the U, and with the same U two codes differed by a quarter in one of our tests. Real carriers in such a crystal may hop as small polarons, which are left out.", "Coordinates of k are in the reciprocal axes of the conventional cell.", "The remaining notes are on the crystal's structure and ground state.", "In our tests on oxides, the gap in r²SCAN with a U missed measured ones by 0.5 eV on average, and was about as often too wide as too narrow.", "r²SCAN+U can choose the wrong magnetic order, or give one to a crystal that really has none."], "caution": "Some of these results are doubtful; see the notes after them.", "structure": {"cell": {"a": 10.876, "b": 5.418, "c": 15.719}, "sites": [["K", "4a", 0.0151, 0.0061, 0], ["K", "4a", 0.0161, 0.504, 0.3761], ["K", "4a", 0.2341, 0.0612, 0.6242], ["K", "4a", 0.2387, 0.5565, 0.756], ["Co", "4a", 0.0096, 0.0078, 0.2494], ["Co", "4a", 0.2408, 0.5425, 0.5023], ["Si", "4a", 0.0076, 0.5094, 0.1271], ["Si", "4a", 0.2345, 0.0372, 0.8732], ["O", "4a", 0.0118, 0.784, 0.6482], ["O", "4a", 0.0269, 0.3325, 0.7129], ["O", "4a", 0.0818, 0.4175, 0.5471], ["O", "4a", 0.1044, 0.9116, 0.8428], ["O", "4a", 0.1504, 0.5728, 0.1011], ["O", "4a", 0.1773, 0.0723, 0.2899], ["O", "4a", 0.2025, 0.8552, 0.4441], ["O", "4a", 0.2045, 0.3066, 0.9152]], "relaxed_in": "r²SCAN+U (U = 2.3 eV on Co)", "starting_structure": "a calculated one from the Materials Project"}, "values": {"electron_mass_mₑ": 0.6, "electron_masses_by_direction_mₑ": {"along a": 0.57, "along b": 0.58, "along c": 0.67}, "electron_density_of_states_mass_mₑ": 0.56, "effective_density_of_conduction_states_at_300_K_per_cm3": 1e+19, "conduction_bottom_at": "Γ", "distance_to_the_next_conduction_band_of_its_spin_eV": 0.18, "hole_mass_mₑ": 30, "hole_masses_by_direction_mₑ": {"along a": 14, "along b": 34, "along c": "over 50"}, "hole_density_of_states_mass_mₑ": 16, "effective_density_of_valence_states_at_300_K_per_cm3": 1.7e+21, "valence_top_at": "zone-boundary point k = (0, 0.5, 0)", "distance_to_the_next_valence_band_of_its_spin_eV": 0.0}, "ground_state": {"method": "r²SCAN+U", "program": "dft", "energy_above_hull_meV_per_atom": 0, "magnetic_order": "antiferromagnetic", "kind_of_order_is_decided_in_this_method": false}, "notes_on_the_results": {"notes": ["The valence band comes within 0.02 eV of its top at Γ too.", "Holes, whose edge lies at the zone-boundary point k = (0, 0.5, 0): 14.0 mₑ along a, 34.2 along b and over 1800 along c, with a harmonic mean of 29.7. Their band comes within 0.02 eV of that edge at Γ, where the gap counts as direct. Their density-of-states mass, with all bands and valleys, is 16.4 mₑ. At the edge's own wavevector, the next band of its spin lies 0.01 eV lower. Among the states within 0.1 eV of the edge, that vertical distance falls to zero.", "The remaining notes are on the crystal's structure and ground state.", "The magnetic order is undecided, since the lowest states are too close to rank with confidence."], "on_the_method": {"known_error": "We have no test on magnets or on bands as narrow as its holes', whose masses depend strongly on the functional and the U, and whose real carriers often hop as small polarons."}}, "run_times": {"this_property": ["r²SCAN+U single point with band energies, 8 runs (64 atoms, 48 k-points, spin-polarised): from 74 s (bands at 1 k-point) to 10 min (bands at 138 k-points) on 16 vCPUs, summing to 42 min.", "BoltzTraP2, band interpolation and Boltzmann transport (64 atoms, 36 bands, 242 irreducible k-points): 6 s on 4 vCPUs (AMD EPYC).", "Together these used 11 vCPU-hours."]}}